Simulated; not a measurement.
{"formula": "TiFeP", "space_group": "Pnma", "property": "Bader charges", "method": {"name": "r²SCAN, with Bader's analysis of the density", "program": "our DFT code", "known_error": "In our tests on over 100 crystals, our DFT code's and VASP's mean charges of an element differed by 0.01 e in the median, and by about 0.3 e at most, in perchlorates, where our DFT code's match a calculation with all the electrons."}, "notes": ["A Bader charge is not an oxidation state: in a salt it's usually smaller, and in an alloy it also counts how the atoms share the space.", "Our own script averages the atoms' charges, and gives any maximum of the density on a bond between two like atoms of a non-metal or metalloid to those atoms.", "Electrons between the atoms, as in an electride, count as an atom's unless the density has a maximum there.", "The remaining notes are on the crystal's structure and ground state.", "r²SCAN puts the magnetic metals Cr, Fe and Co too low in energy beside many of their compounds, so one that has been made can seem unstable, most of all where that element is among its competing phases.", "r²SCAN can give a metal moments that are too large, or that the real one lacks, and can choose the wrong order."], "values": {"mean_charges_e": {"Ti": 1.39, "Fe": 0.1, "P": -1.49}, "mean_basin_volumes_Å3": {"Ti": 9.6, "Fe": 11.3, "P": 16.8}}, "structure": {"cell": {"a": 6.115, "b": 3.433, "c": 7.19}, "sites": [["Ti", "4c", 0.0344, 0.25, 0.1691], ["Fe", "4c", 0.1356, 0.25, 0.5634], ["P", "4c", 0.2604, 0.25, 0.8688]], "relaxed_in": "r²SCAN", "starting_structure": "a calculated one from the Materials Project"}, "ground_state": {"method": "r²SCAN", "program": "our DFT code", "energy_above_hull_meV_per_atom": 16, "magnetic_order": "antiferromagnetic"}, "notes_on_the_results": {"notes": ["The remaining notes are on the crystal's structure and ground state.", "The crystal lies 16 meV per atom above another structure of this formula, one from the Materials Project in space group P-62m."]}, "run_times": {"this_property": ["Our DFT code, r²SCAN single point with Bader charges (12 atoms, 588 k-points, spin-polarised): 58 s on 16 vCPUs (AMD EPYC)."]}}